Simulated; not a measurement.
{"formula": "CaLa2SnO6", "space_group": "R3", "property": "elastic stiffness", "method": {"name": "r²SCAN, from the stresses under strains of about 1% with the atoms relaxed, at 0 K", "program": "dft", "known_error": "In our tests of r²SCAN on semiconductors and insulators without moments, the bulk modulus was typically 6% from the measured one (167 crystals), and the shear modulus 4%, mostly too high (57)."}, "notes": ["The constants are the independent ones, in Voigt's notation, with x along a and y in the plane of a and b.", "The first three moduli are a polycrystal's, as Hill's means of Reuss's and Voigt's bounds, and they give the sound speeds and the Debye temperature. The hydrostatic bulk modulus is a single crystal's, in the limit of zero pressure. The minimum conductivity is Cahill's estimate of what vibrations alone would carry in the same solid fully disordered, at high temperature, and isn't the crystal's.", "An elastically stable crystal can still have unstable vibrations.", "The values leave out spin–orbit coupling.", "The remaining notes are on the crystal's structure and ground state.", "The gap in r²SCAN is typically 20 to 30% too narrow, by our tests."], "caution": "Some of these results are doubtful; see the notes after them.", "values": {"bulk_modulus_GPa": 105, "shear_modulus_GPa": 53.4, "young_modulus_GPa": 137, "poisson_ratio": 0.28, "elastically_stable": true, "elastic_constants_GPa": {"C11": 238, "C12": 116, "C13": 71.5, "C33": 92.5, "C44": 60.3, "C14": -3.7, "C15": 9.4}, "density_g_per_cm3": 6.09, "hydrostatic_bulk_modulus_GPa": 89.1, "bulk_modulus_bounds_GPa": [89.1, 121], "shear_modulus_bounds_GPa": [49.9, 56.9], "universal_anisotropy_index": 1.0, "bulk_over_shear_modulus": 1.96, "young_moduli_along_x_y_z_GPa": [159, 159, 63.6], "linear_compressibilities_along_x_y_z_per_TPa": [0.93, 0.93, 9.37], "longitudinal_sound_speed_km_per_s": 5.38, "transverse_sound_speed_km_per_s": 2.96, "mean_sound_speed_km_per_s": 3.3, "debye_temperature_K": 403, "minimum_lattice_thermal_conductivity_W_per_m_K": 1.1}, "structure": {"cell": {"a": 5.91, "c": 14.41}, "sites": [["Ca", "3a", 0, 0, 0], ["La", "3a", 0, 0, 0.2379], ["La", "3a", 0, 0, 0.7339], ["Sn", "3a", 0, 0, 0.5032], ["O", "9b", 0.0399, 0.7449, 0.5931], ["O", "9b", 0.068, 0.3409, 0.0975]], "relaxed_in": "r²SCAN", "starting_structure": "a calculated one from the Alexandria database"}, "ground_state": {"method": "r²SCAN", "program": "dft", "energy_above_hull_meV_per_atom": 34, "magnetic_order": "none"}, "notes_on_the_results": {"notes": ["The crystal is so anisotropic that its polycrystal's bulk modulus, and what follows from that, is only a rough guide.", "The remaining notes are on the crystal's structure and ground state.", "The crystal lies 34 meV per atom above another structure of this formula, one from our own calculations in space group P2_1/c."]}, "run_times": {"this_property": ["r²SCAN relaxation in a fixed cell for the elastic constants, 4 runs (10 atoms, 5×5×5 k-mesh): from 17 s (4 steps) to 28 s (5 steps) on 16 vCPUs (Intel Xeon), summing to 85 s.", "r²SCAN relaxation in a fixed cell for the elastic constants (10 atoms, 5×5×5 k-mesh, 1 step): 15 s on 4 vCPUs (Intel Xeon).", "Together these used 24 vCPU-minutes."]}}